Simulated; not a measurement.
{"formula": "Hf2Co3Sn2", "space_group": "R3m", "property": "magnetocrystalline anisotropy and orbital moments", "method": {"name": "r²SCAN with spin–orbit coupling, in the projected form, by second variation, summed by tetrahedra, without the spins' canting", "program": "dft", "known_error": "On 20 ferromagnetic metals in our tests, given their measured structures and orders, it had the measured easy direction for 16 and the anisotropy constant within a factor of two for 10, but another order can reverse its sign. r²SCAN has no unique form for spins that can tilt. On 60 random magnets with small cells, in the DFT code but with smearing, older PAW data and coarser k-meshes, the spin–orbit part in its multicollinear form, which we trust less, differed from the projected form's by a median of 21%, and had the other sign for 6."}, "notes": ["In the calculated order, spins are opposed in 1/3 of the Co2–Co3 pairs at 3.03 Å and in 1/3 of the Co1–Co3 pairs at 3.05 Å. An element's sites are numbered as they come in the structure. The real crystal's pattern can be another.", "With so heavy an element, second variation can be a third off a self-consistent result.", "The anisotropy is for 0 K, and includes the dipolar energy. We haven't tested the orbital moments against measurements.", "The remaining notes are on the crystal's structure and ground state.", "r²SCAN puts the magnetic metals Cr, Fe and Co too low in energy beside many of their compounds, so one that has been made can seem unstable, most of all where that element is among its competing phases.", "r²SCAN can give a metal moments that are too large, or that the real one lacks, and can choose the wrong order."], "caution": "The crystal's structure or ground state is in some doubt; see the notes after the results.", "structure": {"cell": {"a": 4.348, "c": 21.194}, "sites": [["Hf", "3a", 0, 0, 0], ["Hf", "3a", 0, 0, 0.4928], ["Co", "3a", 0, 0, 0.124], ["Co", "3a", 0, 0, 0.6194], ["Co", "3a", 0, 0, 0.8723], ["Sn", "3a", 0, 0, 0.25], ["Sn", "3a", 0, 0, 0.7444]], "relaxed_in": "r²SCAN", "starting_structure": "a calculated one from the Open Quantum Materials Database"}, "values": {"anisotropy_constant_MJ_per_m3": 0.17, "anisotropy_energy_meV_per_magnetic_atom": 0.041, "easy_axis": "b", "hard_axis": "[1 0.50 0.30]", "direction_is_clear_of_the_k_point_error": true, "orbital_moments_μB": {"spins along b": {"Co1": 0.036, "Co2": 0.041, "Co3": 0.073}, "spins along [1 0.50 −0.11]": {"Co1": 0.043, "Co2": 0.039, "Co3": 0.066}}}, "ground_state": {"method": "r²SCAN", "program": "dft", "energy_above_hull_meV_per_atom": 12, "magnetic_order": "antiferromagnetic"}, "notes_on_the_results": {"notes": ["Spin–orbit coupling is added to the collinear state by second variation. In r²SCAN the spin moments within atomic spheres are Co1 ±0.72, Co2 ±0.70, Co3 ±1.41 μB.", "The easiest direction is b. Spins along [1 0.50 −0.11] cost 0.041 meV per magnetic atom more, and along [1 0.50 0.30], the hardest, 0.174. The barrier between the first two is K = 0.169 MJ/m³, to within about 0.041 from the k-points and how they are summed. The order has less symmetry than the crystal, and this is for the domain whose spins are reversed by the shortest step along [110] and kept by that along b.", "In meV per magnetic atom, the energy along [1 0.50 −0.11] less that along b is made of +0.0249 from spin–orbit coupling in second variation with smearing, +0.0131 from removing the smearing and +0.0027 from the dipolar fields between the atoms (without a sample's shape). Half the change in each element's spin–orbit energy is Hf +0.0190, Co +0.0051, Sn −0.0015. That splits what two elements cause together equally between them, and would add up to the first part if second order were exact. The shares leave out what removing the smearing adds, so they are at best a rough guide to which element causes the anisotropy.", "Orbital moments are means over a site's atoms, projected on orthogonalised (Löwdin) atomic orbitals, in second variation, and positive where parallel to the atom's spin.", "The dipolar part is summed over the spin density of the run without spin–orbit coupling. It leaves out each atom's field on itself, taking an atom to be all the points that lie nearest to it. With touching spheres as the atoms, it would be +0.0026 meV per magnetic atom, in place of +0.0027.", "In its projected form, r²SCAN sees the spin density only along the direction that is being tested, so a tilt of the spins away from that direction has no exchange field. Symmetry lets the spins cant when they lie along some of these directions. The projected form leaves out the energy of that canting, which can exceed the whole anisotropy, and reverse its sign.", "The finest k-mesh has 1,440 points. The directions' energies are summed on it by tetrahedra, which have no smearing but converge more slowly with the k-mesh. The density, the spin and orbital moments and the elements' shares have a Gaussian smearing of 0.1 eV. The PAW data and the cutoff, of 561 eV, are the defaults of the DFT code.", "The remaining notes are on the crystal's structure and ground state.", "In its magnetic order, a distortion strains the crystal by up to 0.4% and shifts atoms by up to 0.02 Å, which is averaged out in the structure that is given."]}, "run_times": {"this_property": ["r²SCAN single point (14 atoms, 180 k-points, spin-polarised): 2.3 min on 8 vCPUs (Intel Xeon).", "NumPy and SciPy, dipolar sum over the spin density: 10 s on 8 vCPUs (Intel Xeon).", "r²SCAN single point with force-theorem magnetic anisotropy, continued from the converged state (14 atoms, 180 k-points, 1,440-point k-mesh for the non-self-consistent bands, spin-polarised): 29 min on 8 vCPUs (Intel Xeon).", "Together these used 4.2 vCPU-hours."]}}